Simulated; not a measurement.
{"formula": "PdZnAl3", "space_group": "Cmce", "property": "relaxed structure and formation energy", "method": {"name": "r²SCAN", "program": "dft", "known_error": "On alloys and other crystals with few anions or none in our tests, it missed measured formation enthalpies by 0.05 eV per atom and volumes by 1.5% on average. Its competing phases and elements may have used any of our builds. Put on one zero, their energies agreed within 0.13 meV per atom in nine of ten, but about one magnetic run in fifty ended in another state."}, "notes": ["A learned potential took the relaxation's first steps, and DFT finished it. No distortion of lower symmetry was looked for, except any that an order of spins or orbitals brings, so the crystal may be unstable against one.", "The hull is built from a list of measured and predicted phases of these elements, in the same method. Most of those were relaxed by a learned potential and then loosely by DFT, which in a few left the potential's cell as it was.", "In our tests the cohesive energies of 22 transition metals missed by 0.4 eV per atom on average, and a compound carries its elements' errors in proportion.", "The states at the Fermi level are averaged over about 0.1 eV.", "A label such as Al1 counts that element's sites, in the structure's order.", "The formation energy is relative to fcc Pd (ferromagnetic in r²SCAN, unlike the real metal; the moments lower that metal by about 10 meV per Pd atom), hcp Zn and fcc Al.", "Our list of phases has no other structure of this formula, so none was compared."], "values": {"formation_energy_eV_per_atom": -0.301, "energy_above_hull_meV_per_atom": 110, "cohesive_energy_eV_per_atom": 3.57, "band_gap_eV": 0.0, "states_at_fermi_level_per_eV_per_atom": 0.26, "unenhanced_sommerfeld_coefficient_mJ_per_K2_per_mol_of_atoms": 0.62, "density_g_per_cm3": 5.27, "volume_Å3_per_atom": 15.92, "magnetic_order": "none", "dimensions_of_bonding": 3, "is_polar": false, "nearest_neighbours_Å": {"Pd–Al": 2.48, "Zn–Al": 2.69}, "neighbours": {"Pd": "7 Al at 2.48 to 2.61 Å and 2 Zn at 2.78 Å", "Zn": "9 Al at 2.69 to 3.21 Å, 1 Zn at 2.73 Å and 2 Pd at 2.78 Å", "Al1": "2 Pd at 2.48 Å, 7 Al (1 at 2.65, 2 at 3.06 and 4 at 3.16 Å) and 4 Zn (2 at 2.83 and 2 at 3.21 Å)", "Al2": "3 Pd (2 at 2.49 and 1 at 2.61 Å), 8 Al at 2.78 to 3.16 Å and 2 Zn at 2.87 Å", "Al3": "2 Pd at 2.60 Å, 3 Zn (1 at 2.69, 1 at 2.90 and 1 at 3.14 Å) and 8 Al at 2.78 to 3.16 Å"}, "lowest_mixture_of_other_formulas": [{"formula": "PdZnAl4", "space_group": "I4_1/amd", "share_of_atoms": 0.72, "formation_energy_eV_per_atom": -0.348, "structure_is_by_analogy": true}, {"formula": "Pd2Al3", "space_group": "P-3m1", "share_of_atoms": 0.2, "formation_energy_eV_per_atom": -0.804, "structure_is_from": "the Materials Project"}, {"formula": "Zn", "share_of_atoms": 0.08}], "energy_above_that_mixture_meV_per_atom": 110}, "structure": {"cell": {"a": 9.229, "b": 14.65, "c": 4.709}, "sites": [["Pd", "8e", 0.25, 0.1333, 0.25], ["Zn", "8f", 0, 0.0916, 0.551], ["Al", "8d", 0.1438, 0, 0], ["Al", "8e", 0.25, 0.3111, 0.25], ["Al", "8f", 0, 0.1939, 0.0778]], "relaxed_in": "r²SCAN", "before_relaxation": {"source": "a calculated one from the Alexandria database", "space_group": "Cmce", "cell": {"a": 9.259, "b": 15.072, "c": 4.705}, "sites": [["Pd", "8e", 0.25, 0.1326, 0.25], ["Zn", "8f", 0, 0.0902, 0.5531], ["Al", "8d", 0.1447, 0, 0], ["Al", "8e", 0.25, 0.3091, 0.25], ["Al", "8f", 0, 0.194, 0.0851]]}}, "notes_on_the_results": {"notes": ["No lower state came from starting with parallel spins.", "Its electrons could fill whole bands, but these overlap the next by at least 1.48 eV."]}, "run_times": {"relaxation_and_ground_state": ["The learned potential PET-MAD, first guess at the structure, which DFT may not use (20 atoms): 21 s on 4 vCPUs (Intel Xeon).", "r²SCAN single point, 2 runs (20 atoms): 17 s (120 k-points, light settings) and 26 s (32 k-points, spin-polarised) on 4 vCPUs (Intel Xeon).", "r²SCAN single point, 3 runs (20 atoms): from 13 s (288 k-points) to 20 s (120 k-points, spin-polarised, light settings) on 16 vCPUs, summing to 50 s.", "r²SCAN relaxation, 2 runs (20 atoms): 13 s (120 k-points, 8 steps) and 21 s (288 k-points, 5 steps) on 16 vCPUs (AMD EPYC).", "r²SCAN single point with band energies (20 atoms, 144 k-points, bands at 137 k-points): 15 s on 16 vCPUs (AMD EPYC).", "Together these used 31 vCPU-minutes."]}}